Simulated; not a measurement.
{"formula": "YSeI", "space_group": "Pmmn", "property": "electric field gradients and quadrupole couplings", "method": {"name": "r²SCAN+rVV10", "program": "dft", "known_error": "In our tests on 74 crystals, 83 quadrupole couplings of various elements lay typically 10% from the measured ones, and within 25% four times in five, though small ones can be far off."}, "notes": ["The gradients are for atoms at rest. Vzz is the tensor's principal value of largest size. A coupling is the size of eQVzz/h, for the isotope's tabulated quadrupole moment Q (Stone, IAEA, INDC(NDS)-0833, 2021).", "Spin–orbit coupling is left out, which can move the gradients at and beside I. In our tests it moved some heavy elements' by next to nothing, and Bi's in Bi₂Se₃ by over half.", "The remaining notes are on the crystal's structure and ground state.", "The gap in r²SCAN+rVV10 is typically 20 to 30% too narrow, by our tests.", "With spin–orbit coupling a gap in r²SCAN+rVV10 is usually too narrow, so it needn't be nearer the real one than the gap without."], "values": {"sites": {"Y": {"Vzz_1e21_V_per_m2": -0.75, "asymmetry": 0.47}, "Se": {"Vzz_1e21_V_per_m2": 1.64, "asymmetry": 0.31}, "I": {"Vzz_1e21_V_per_m2": -13.4, "asymmetry": 0.17, "Vzz_axis": "along b", "isotope": "127I", "quadrupole_coupling_size_MHz": 223, "highest_NQR_line_MHz": 66.6}}}, "structure": {"origin_choice": 2, "cell": {"a": 4.224, "b": 5.634, "c": 8.855}, "sites": [["Y", "2a", 0.25, 0.25, 0.1267], ["Se", "2b", 0.25, 0.75, 0.0911], ["I", "2b", 0.25, 0.75, 0.628]], "relaxed_in": "r²SCAN+rVV10", "starting_structure": "a calculated one, made by putting other elements into a structure from the Materials Project or the Crystallography Open Database and relaxing it with the learned potential PET-OMat"}, "ground_state": {"method": "r²SCAN+rVV10", "program": "dft", "energy_above_hull_meV_per_atom": 0, "magnetic_order": "none"}, "notes_on_the_results": {"notes": ["By Löwdin's projections, I's p orbital along the axis of Vzz holds 1.85 electrons, and the two across it 1.74 each on average. These counts move charge from anions to cations, so they compare only between sites with like neighbours, and to about 0.03 electron. In our tests an imbalance of under 0.2 electron followed the gradient poorly."]}, "run_times": {"this_property": ["r²SCAN+rVV10 single point with electric field gradients (6 atoms, 180 k-points): 19 s on 4 vCPUs (Intel Xeon).", "r²SCAN+rVV10 single point (6 atoms, 180 k-points): 23 s on 4 vCPUs (Intel Xeon).", "Together these used 2.8 vCPU-minutes."]}}